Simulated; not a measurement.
{"formula": "ZnGeP2", "space_group": "I-42d", "property": "the elastic constants, and the bulk, shear and Young's moduli", "method": {"name": "small strains, starting from the crystal as relaxed in LDA", "program": "our DFT code", "run_in": "LDA", "as_run": ["Our DFT code strained the relaxed crystal, in LDA."], "in_general": "The cell is strained slightly along each independent direction, its atoms are relaxed, and the elastic constants are read from the stresses, in the ground state's own method and magnetic order. The moduli are Hill's means for a dense polycrystal at 0 K. They say how a perfect crystal gives at first, and nothing of when it yields or breaks. Our DFT code, VASP or ABINIT gives the forces and stresses, and our own scripts fit the constants to them. Outside our DFT code they also relax the atoms, and they correct VASP's stress for its cutoff."}, "notes": ["Our DFT code strained the relaxed crystal, in LDA."], "structure": {"cell": {"a": 5.373, "c": 10.626}, "sites": [["Zn", "4a", 0, 0, 0], ["Ge", "4b", 0, 0, 0.5], ["P", "8d", 0.2504, 0.25, 0.125]], "relaxed_in": "LDA", "starting_structure": "a measured one from the Crystallography Open Database"}, "values": {"bulk_modulus_in_GPa": 89, "shear_modulus_in_GPa": 54, "Young's_modulus_in_GPa": 136}, "notes_on_the_results": {"notes": ["Elastic constants in GPa (atoms relaxed under strains of about 1%, x along a and y in the plane of a and b): C₁₁ = 139, C₁₂ = 63.6, C₁₃ = 64.3, C₃₃ = 139, C₄₄ = 70.1, C₆₆ = 69.8.", "A polycrystal, by Hill's mean: bulk modulus 89.0 GPa, shear modulus 54.5 GPa, Young's modulus 136 GPa, Poisson's ratio 0.25."]}, "run_times": {"this_calculation": ["Our DFT code, LDA relaxation in a fixed cell for the elastic constants, 4 runs (8 atoms, 147 k-points, 5 steps): 15 to 23 s each on 4 vCPUs (AMD EPYC), summing to 79 s."]}}